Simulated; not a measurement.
{"formula": "Y3Pd2Si3", "space_group": "Cmcm", "property": "plasma frequency and Fermi velocity", "method": {"name": "r²SCAN", "program": "The DFT code and BoltzTraP2 26.3.1", "known_error": "In our tests on 28 metals, its plasma frequencies missed the measured ones by 13% in the median and were mostly too high, most of all in the magnets Fe and FeSn, at 1.7 and 2.6 times the measured."}, "notes": ["BoltzTraP2 interpolated the bands from 350 irreducible k-points. The sums over the Fermi surface are at 300 K, without spin–orbit coupling. The plasma frequency is Drude's, unscreened. All electrons are taken to have one mean free path λ, which isn't calculated. Correlations that make electrons heavier are left out."], "structure": {"cell": {"a": 4.255, "b": 10.407, "c": 14.189}, "sites": [["Y", "4c", 0, 0.1316, 0.25], ["Y", "8f", 0, 0.4087, 0.1096], ["Pd", "8f", 0, 0.2995, 0.5964], ["Si", "4c", 0, 0.8357, 0.25], ["Si", "8f", 0, 0.1052, 0.0392]], "relaxed_in": "r²SCAN", "starting_structure": "a calculated one from the Materials Project"}, "values": {"plasma_frequency_eV": 2.58, "rms_fermi_velocity_1e5_m_per_s": 4.04, "resistivity_times_mean_free_path_1e-16_ohm_m2": 32.6, "lowest_plasma_frequency_eV": 1.57, "highest_plasma_frequency_eV": 3.04, "resistivity_times_mean_free_path_along_best_axis_1e-16_ohm_m2": 25.1, "resistivity_times_mean_free_path_along_worst_axis_1e-16_ohm_m2": 77.2}, "ground_state": {"method": "r²SCAN", "program": "dft", "energy_above_hull_meV_per_atom": 4, "magnetic_order": "none"}, "notes_on_the_results": {"notes": ["The plasma frequency is 3.04 eV along a, 2.87 along b and 1.57 along c, with a root mean square of 2.58.", "The resistivity times λ is 25.1 × 10⁻¹⁶ Ω m² along b, 25.5 along a and 77.2 along c, with a harmonic mean of 32.6."]}, "run_times": {"this_property": ["r²SCAN single point with band energies, 5 runs (16 atoms, 160 k-points): from 10 s (bands at 60 k-points) to 24 s (bands at 147 k-points) on 16 vCPUs, summing to 96 s.", "BoltzTraP2, band interpolation and Boltzmann transport, 3 runs (16 atoms, 8 bands): from 2 s (60 irreducible k-points) to 3 s (350 irreducible k-points) on 4 vCPUs (Intel Xeon), summing to 7 s.", "Together these used 26 vCPU-minutes."]}}